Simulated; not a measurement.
{"formula": "KBr", "space_group": "Fm-3m", "property": "the band gap as a Kohn–Sham gap plus an explicit derivative discontinuity", "method": {"name": "the GLLB-SC potential, starting from the crystal as relaxed in r²SCAN+rVV10", "program": "GPAW 26.7.0", "run_in": "GLLB-SC", "in_general": "Kuisma and colleagues' potential (2010) models exact exchange, and jumps when an electron is added. It runs self-consistently on the ground state's structure, in any antiferromagnetic order, without spin–orbit coupling. Against measured gaps (Tran and Blaha's list, 2017), at measured cells, ours err by 0.35 eV without bias for 29 common s–p semiconductors. They average 0.8 eV too high for 19 wide-gap insulators, and 0.9 too low for four copper(I) compounds. GPAW gives the levels and the discontinuity, and our own scripts find the band edges. Any check in JDFTx uses pseudopotentials from an atomic solver of our own, since it can't read GPAW's files."}, "structure": {"cell": {"a": 6.54}, "sites": [["K", "4a", 0, 0, 0], ["Br", "4b", 0.5, 0.5, 0.5]], "relaxed_in": "r²SCAN+rVV10", "starting_structure": "a measured one from the Crystallography Open Database"}, "values": {"band_gap_in_GLLB-SC_in_eV": 8.53, "excess_of_the_least_direct_gap_over_the_band_gap_in_GLLB-SC_in_eV": 0}, "notes_on_the_results": {"notes": ["Band gap in GLLB-SC, by GPAW, on the structure that r²SCAN+rVV10 gave: 8.53 eV, direct, at Γ.", "The Kohn–Sham levels lie 5.73 eV apart, and the derivative discontinuity raises the empty ones by 2.80 eV.", "Band gap in r²SCAN+rVV10 itself, by our DFT code in the ground state: 5.05 eV, direct, at Γ."]}, "run_times": {"this_calculation": ["GPAW, GLLB-SC ground state and band-edge search (2 atoms, 5×5×5 k-mesh): 17 s on 16 vCPUs (AMD EPYC)."]}}